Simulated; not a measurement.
{"title": "Diffusion of Sb through Ni₂Al₃, by Ni vacancies", "series": ["Guests in Ni₂Al₃, on the Ni site", "Sb in intermetallic compounds, on a host atom's site"], "method": "Plane-wave PAW DFT in our DFT code, in a neutral periodic cell of the ideal crystal, of fixed size, at 0 K, with no zero-point energy or spin–orbit coupling. The learned potential PET-MAD-S 1.6 proposed starting structures, and gives none of the values. r²SCAN relaxed them with quicker settings: a 2×2×2 k-mesh, a smearing of 0.2 eV, coarser grids, larger cores for a host's late metals, and plane waves that fade out around 390 eV. r²SCAN's energies are single points at those structures, on a 6×6×6 mesh (interpolated from a coarser one) with that cutoff at 510 eV and a search for lower electronic and magnetic states, and are extrapolated from a smearing of 0.1 eV to none. PBEsol, RPBE and optB86b-vdW gave single points on the coarse mesh, with spin only where r²SCAN has moments and with those structures stretched to each one's own lattice, and take r²SCAN's correction for the mesh.", "search": "The potential found 29 forms and tried 108 paths between them. r²SCAN then made 19 relaxations, screened the saddles that could matter by single points, and made 5 climbing-image elastic bands, from bent starts. No saddle's vibrations were calculated. The search allows one vacancy, within 5.8 Å of the guest, and at most one host atom on a wrong site, so it leaves out clusters of vacancies. This is diffusion through the perfect lattice, while in a real film grain boundaries are often much faster.", "definitions": "The migration barrier is the highest saddle of the lowest path found on which the guest can travel without end, over the defect's lowest form. The pair has to travel as a whole, so the vacancy must also get round the guest, or leave it and come back. A binding energy is positive where the two attract. The activation energies are the highest saddle over the lone guest on its site, with and without the cost of making the vacancy, and hold at low temperature while few guests are paired. But where a vacancy costs less than the binding energy, most guests on these sites are paired in equilibrium, so the one with equilibrium vacancies counts from the pair, and equals the migration barrier. Clusters aren't allowed for. A guest that prefers another sort of site has to pay that difference too. A removed host atom goes to a reservoir at either of two limits. Each is where the host meets that pure element (face-centred cubic Ni; face-centred cubic Al) or, if that comes first, where the other element's vacancies cost nothing. Each method has its own limits, which are named as in r²SCAN. These are outer bounds, which ignore antisites, the host's other compounds and any that the guest would form. A relaxation volume is by how much the defect would swell the crystal at a fixed shape (which the bulk modulus also assumes), and directions are on the conventional cell's three axes.", "known_errors": "Against measurements, the main method's activation energies with equilibrium vacancies, taken at a pure element's chemical potential or midway between the two and not at these records' narrower limits, were 51% off on average (2.25 eV, and at worst 101% too high, for Mo in MoSi₂) for 10 cases in TiC, ZrC, NbC, NiAl, MoSi₂, TiSi₂, CoSi₂ and TiN, and 9 were too high. That misses our mark for the values. The other functionals erred alike. The cell's size and the search's limits explain a part. The rest, which wasn't tested, is probably that real samples are off stoichiometry, and diffuse by clusters of defects or along boundaries. So diffusion in a real film may be many decades faster. The barrier wasn't checked apart from the other terms. In tests, a final mesh 1.6 times as dense moved 9 barriers by 0.01 eV on average (0.4% of their size, and 0.03 eV at most), and 21 vacancies' formation energies by 0.03 eV on average (1.4% of their size, and 0.13 eV at most). Cells of twice the size moved 14 barriers by 0.09 eV on average (3.0% of their size, and 0.39 eV at most), and 12 vacancies' formation energies by 0.07 eV on average (2.3% of their size, and 0.29 eV at most). VASP in our DFT code's place moved 7 barriers by 0.01 eV on average (0.3% of their size, and 0.02 eV at most), and 4 vacancies' formation energies by 0.01 eV on average (0.3% of their size, and 0.02 eV at most). The search can miss a lower path or form. Of 53 routes that a test searched again, twice as hard and with other potentials, 4 ended with a saddle or a resting form over 0.1 eV lower, and 2 with one that much higher, by up to 23% of the barrier. Binding energies are less sure in proportion. The denser mesh moved 7 of them by 0.03 eV on average (9% of their size, and 0.06 eV at most), and the larger cells moved 10 by 0.04 eV (10%, and 0.14 eV at most).", "doubts": ["Some of these results are doubtful; see the notes after them."], "host": {"name": "Ni₂Al₃", "structure": "Ni₂Al₃ type", "space_group": "P-3m1 (164)", "r²SCAN lattice constants, Å": [4.005, 4.005, 4.869], "r²SCAN bulk modulus, GPa": 145, "supercell": "90 sites, at least 11.96 Å from their images", "formation energy, eV per atom": {"r²SCAN": -0.64, "PBEsol": -0.62, "RPBE": -0.6, "optB86b-vdW": -0.62}, "r²SCAN mean Bader charges, e": {"Ni": -2.75, "Al": 1.83}, "r²SCAN chemical potentials, in eV from the pure elements'": {"Ni-rich": {"Ni": 0.0, "Al": -1.06}, "Al-rich": {"Ni": -1.6, "Al": 0.0}}}, "values": {"migration barrier, eV": {"r²SCAN": 2.84, "PBEsol": 2.67, "RPBE": 2.46, "optB86b-vdW": 2.55}, "vacancy's formation energy, eV": {"against pure Ni": {"r²SCAN": 2.1, "PBEsol": 2.05, "RPBE": 1.93, "optB86b-vdW": 1.96}, "Ni-rich": {"r²SCAN": 2.1, "PBEsol": 2.05, "RPBE": 1.93, "optB86b-vdW": 1.96}, "Al-rich": {"r²SCAN": 0.5, "PBEsol": 0.5, "RPBE": 0.44, "optB86b-vdW": 0.42}}, "activation energy with equilibrium vacancies, eV": {"Ni-rich": {"PBEsol": 3.28, "RPBE": 2.96, "optB86b-vdW": 3.05}, "Al-rich": {"r²SCAN": 2.84, "PBEsol": 2.67, "RPBE": 2.46, "optB86b-vdW": 2.55}}, "r²SCAN binding energy of a pair 4.87 Å apart, partly with the quicker settings, eV": 0.44, "the path's highest hop that moves the guest": {"in which": "the guest moves 2.53 Å, an atom of Al moves 2.29 Å and an atom of Al moves 2.29 Å", "its top over the lowest pair, eV": {"r²SCAN": 2.34, "PBEsol": 2.2, "RPBE": 2.04, "optB86b-vdW": 2.17}}, "directions": "That barrier is for travel within the (0 0 1) plane or any equivalent. A vacancy that goes further than 5.8 Å from the guest wasn't tried, and might open more directions at that barrier.", "migration barrier in all three dimensions (an upper bound), eV": {"r²SCAN": 3.07, "PBEsol": 2.85, "RPBE": 2.69, "optB86b-vdW": 2.78}}, "rates": {"about": "Each is log₁₀ of a rate in s⁻¹, as ν exp(−E/kT) with that functional's energy. ν is 5.7 THz, the frequency in a sine-shaped well of the limiting hop's r²SCAN height, length and mass. That leaves out the entropy and the number of equivalent hops, which can add two or more decades, and an error of 0.1 eV is 0.75 decades at 400 °C.", "one pair's passages over the highest saddle": {"100 °C": {"r²SCAN": -25.5, "PBEsol": -23.3, "RPBE": -20.5, "optB86b-vdW": -21.7}, "400 °C": {"r²SCAN": -8.5, "PBEsol": -7.2, "RPBE": -5.7, "optB86b-vdW": -6.3}, "800 °C": {"r²SCAN": -0.6, "PBEsol": 0.2, "RPBE": 1.2, "optB86b-vdW": 0.8}}}, "the lowest form, in r²SCAN": {"form": "The guest is on a site of Al, 0.4 Å from its centre. Empty or shared site: Ni (2.0 Å from the guest). An atom of Al (2.7 Å from the guest) stands on a site of Ni.", "guest's nearest atoms' distances, Å": {"Ni": [2.65, 2.65, 2.65], "Al": [2.75, 2.76, 2.76, 2.76, 3.22, 3.22, 3.22]}, "guest's moment, μB": 0.0, "relaxation volume, Å³": 11.6, "atoms around the guest (x y z from it, Å)": "Ni -1.93 -1.11 1.44; Ni 0.00 2.23 1.44; Ni 1.93 -1.11 1.43; Al 0.00 0.00 2.75; Al 2.21 -1.28 -1.05; Al -2.21 -1.28 -1.05; Al 0.00 2.55 -1.05; Al 2.14 1.24 2.07; Al 0.00 -2.47 2.07; Al -2.14 1.24 2.07"}, "the highest saddle, in r²SCAN": {"on a hop in which": "an atom of Ni moves 2.68 Å", "that atom's nearest atoms' distances, Å": {"Al": [2.22, 2.22, 2.31, 2.34], "Sb": [2.7]}, "guest's nearest atoms' distances, Å": {"Ni": [2.64, 2.7, 2.72, 2.72], "Al": [2.79, 2.79, 2.79, 2.8, 3.26, 3.26, 3.32]}, "guest's moment, μB": 0.0, "relaxation volume, Å³": 17.9, "atoms around the guest (x y z from it, Å)": "Ni -1.85 -1.07 1.55; Ni -0.94 -0.54 -2.47; Ni 0.07 2.27 1.50; Ni 2.00 -1.08 1.50; Al -2.32 -1.34 -0.80; Al 2.31 -1.25 -0.95; Al 0.08 2.62 -0.95; Al 0.08 0.05 2.80; Al -2.06 1.30 2.16; Al 0.09 -2.43 2.16; Al 2.22 1.28 2.12"}, "path": {"about": "Energies here are r²SCAN's with the quicker settings, over form A, which is the lowest with the final ones. These hops can be repeated without end, and each round advances the guest by 2.0 Å along [1 0 0] on average.", "forms": {"A": {"energy, eV": 0.0, "form": "The guest is on a site of Al, 0.4 Å from its centre. Empty or shared site: Ni (2.0 Å from the guest). An atom of Al (2.7 Å from the guest) stands on a site of Ni."}, "B": {"energy, eV": 0.93, "form": "The guest is on a site of Al, 0.18 Å from its centre. Empty or shared site: Ni (4.3 Å from the guest). An atom of Al (2.6 Å from the guest) stands on a site of Ni."}}, "hops": [{"from": "A", "to": "B", "in which": "an atom of Ni moves 2.68 Å", "top, eV": 2.81}, {"from": "B", "to": "B", "in which": "the guest moves 2.53 Å, an atom of Al moves 2.29 Å and an atom of Al moves 2.29 Å", "top, eV": 2.31}, {"from": "B", "to": "A", "in which": "an atom of Ni moves 2.68 Å", "top, eV": 2.81}]}, "notes_on_the_results": {"doubts": ["In r²SCAN the guest and a vacancy on the Ni sites still attract by 0.44 eV when 4.87 Å apart. If that comes from the cell's size, that site's solution, binding and activation energies are off by up to as much.", "A host atom's hop limits the path, and atoms can take wrong sites well under its top. Cycles with two host atoms on wrong sites weren't tried, so the barrier is an upper bound.", "The host's atoms are arranged otherwise in the lowest pair than round the lone vacancy. The other methods take r²SCAN's choice for each, which may itself make their binding energies differ."]}, "run_times": ["r²SCAN relaxation of the perfect supercell, in our DFT code (90 atoms): 26 s on 16 vCPUs (AMD EPYC).", "r²SCAN single points at the full cutoff, on the fine mesh with a search for lower electronic states, and on the coarse mesh, in our DFT code, 7 runs (89 to 90 atoms): 25 to 29 s each on one H100.", "single points in PBEsol, RPBE, optB86b-vdW, in our DFT code, 4 runs (89 to 90 atoms): 9 to 28 s each on one H100.", "relaxations of a reference crystal or molecule in each functional, in our DFT code, 8 runs (1 to 6 atoms): 6 to 54 s each on 8 vCPUs (AMD EPYC, Intel Xeon).", "a search for forms and paths with the learned potential PET-MAD-S 1.6, which only proposes structures (89 atoms): 1,086 s on 8 vCPUs (Intel Xeon).", "a stretch of the search for the lowest path, which is many r²SCAN relaxations and elastic bands, in our DFT code (89 atoms): 96 s on one H100.", "a search for single sites' forms with the learned potential PET-MAD-S 1.6, which only proposes structures, 2 runs (89 to 90 atoms): 65 to 301 s each on 4 vCPUs (AMD EPYC).", "r²SCAN relaxations of one site, in our DFT code, 2 runs (89 to 90 atoms): 29 to 50 s each on 8 vCPUs (AMD EPYC, AMD EPYC 9755)."]}